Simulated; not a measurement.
{"formula": "Ga2O3", "space_group": "C2/m", "property": "point defect", "of": {"defect": "Au on Ga's site", "site": ["Ga", "4i", 0.3413, 0, 0.1855]}, "method": {"name": "r²SCAN supercell at one k-point, searched from several starting structures in PBEsol, corrected for its size, and set against HSE06's band edges, with the energies of the states that are stable or nearly so from a larger supercell of 160 atoms", "program": "VASP 6.6.1, with our DFT code for the band edges and the permittivity, and pydefect 0.10.1 for the correction", "known_error": "Twenty-nine levels of Ti to Cu, nearly all in tetrahedral semiconductors, were 0.2 eV from measured ones on average, but both in gaps of over 3.5 eV were 0.8 too high; formation energies were 0.5 eV off for Schottky and Frenkel pairs, nearly all in halides, and a like calculation of neutral oxygen vacancies was 0.8 eV off; those tests had no larger supercell and no 4d or 5d guest."}, "notes": ["Spin–orbit coupling is left out, though it is strong in the 5d shell of Au, so any level or spin that involves that shell is less sure.", "The remaining notes are on the crystal's structure and ground state.", "The gap in r²SCAN is typically 20 to 30% too narrow, by our tests."], "caution": "Some of these results are doubtful; see the notes after them.", "values": {"host_band_gap_eV": 4.18, "stable_charges": [2, 1, 0, -1, -2], "transition_levels": [{"charges": "+2/+1", "above_valence_band_eV": 1.45, "below_conduction_band_eV": 2.73}, {"charges": "+1/0", "above_valence_band_eV": 2.26, "below_conduction_band_eV": 1.92}, {"charges": "0/-1", "above_valence_band_eV": 3.27, "below_conduction_band_eV": 0.91}, {"charges": "-1/-2", "above_valence_band_eV": 3.55, "below_conduction_band_eV": 0.63}], "formation_energy_with_fermi_level_at_valence_band_top_eV": {"+2": -0.47, "+1": 0.98, "0": 3.24, "-1": 6.51, "-2": 10.05}, "formation_energy_with_fermi_level_in_mid_gap_eV": 3.07, "growth_for_these_energies": {"favours_the_defect": "most", "chemical_potentials_from_elements_at_0_K_eV": {"Au": 0.0, "Ga": -3.57}, "in_equilibrium_with": ["elemental Au", "O₂ gas at 1000 K and 1 bar"]}, "unpaired_electrons": {"+2": 0, "+1": 1, "0": null, "-1": 1, "-2": 0}, "capture_of_a_carrier": {"charge_before": 0, "captures": "hole", "zero_phonon_line_eV": 2.26, "relaxation_energy_eV": 0.98, "mean_phonon_energy_meV": 46, "huang_rhys_factor": 21.5, "classical_barrier_to_nonradiative_capture_eV": 0.42, "emission_peak_if_radiative_eV": 1.28, "emission_width_at_300_K_eV": 0.59}}, "structure": {"cell": {"a": 12.255, "b": 3.039, "c": 5.808, "beta": 103.81}, "sites": [["Ga", "4i", 0.0905, 0, 0.2948], ["Ga", "4i", 0.3413, 0, 0.1855], ["O", "4i", 0.1642, 0, 0.6092], ["O", "4i", 0.1733, 0, 0.0635], ["O", "4i", 0.4963, 0, 0.7562]], "relaxed_in": "r²SCAN", "starting_structure": "a measured one from the Crystallography Open Database"}, "ground_state": {"method": "r²SCAN", "program": "our DFT code", "energy_above_hull_meV_per_atom": 0, "magnetic_order": "none"}, "notes_on_the_results": {"notes": ["Charges from +2 to −2 were calculated, in a supercell of 80 atoms whose images lie 9.5 Å apart. There, at one mean-value k-point, away from Γ, VASP relaxed 63 defect structures with PBEsol, and then, with r²SCAN, the best at each charge that the defect held. A relaxation stops, often at its first step in the second functional, once it is predicted to gain under 4 meV more in the first or 8 meV in the second, and that gain is counted. One that runs out of steps may have up to 50 meV left. The size correction (after Kumagai and Oba) uses a static permittivity of 10.0 to 12.4 by axis. Each of two sites of Ga had its own search through the charges. The numbers here are for the site Ga2, on which the defect costs least in r²SCAN, to within 0.1 eV, in mid-gap.", "Aligned by the mean electrostatic potential, HSE06's valence-band top lies 0.85 eV below r²SCAN's, and its conduction-band bottom 0.33 eV above r²SCAN's, whose gap is 3.00 eV with the supercell's settings. Unless it is said below, a deep level stays put while those edges move, so its depth changes by that edge's shift.", "With r²SCAN, VASP also relaxed the states that are stable or nearly so in a larger supercell, of 160 atoms whose images lie 12.2 Å apart, and corrected them likewise. That changed their energies by −0.02 eV at +2, 0.00 eV at +1, +0.04 eV at 0, 0.00 eV at −1 and −0.07 eV at −2. The results include those changes, while the structures, the relaxation that follows a capture and any other state's energy are the first cell's. Counting from the valence-band top, the first cell alone gave (+2/+1) at 1.43 eV; (+1/0) at 2.21 eV; (0/−1) at 3.30 eV; (−1/−2) at 3.62 eV.", "At a charge of 0, it has 4 O at 2.00 to 2.05 Å, where Ga had 6 O at 1.94 to 2.08 Å (of which 2 O are now 2.49 Å away). At a charge of −1, with one unpaired electron and 55% of the atoms' spin on one Au, it has 6 O at 2.09 to 2.51 Å, where Ga had 6 O at 1.94 to 2.08 Å. At a charge of +1, with one unpaired electron and 84% of the atoms' spin on one Au and two O, it has 6 O at 2.00 to 2.25 Å, where Ga had 6 O at 1.94 to 2.08 Å. At a charge of +2, it has 6 O at 1.98 to 2.02 Å, where Ga had 6 O at 1.94 to 2.08 Å. At a charge of −2, it has 3 O at 2.04 to 2.48 Å, where Ga had 6 O at 1.94 to 2.08 Å (of which 3 O are now 2.53 to 2.99 Å away), and lies 1.1 Å off the site.", "At a charge of 0 the defect can capture a hole from the valence-band top, which frees 2.26 eV. The atoms then move, by 2.4 amu^½ Å in mass-weighted distance, and give 0.98 eV to phonons, so the emission peaks at 1.28 eV. Of that relaxation, 0.31 eV is the correction for the cell's size, mostly for the ions' polarisation beyond it. The motion and its forces are only those within the cell. By the forces that set off that motion, the phonons' mean energy is 46 meV, and so the Huang–Rhys factor is 21. That makes the band 0.50 eV wide at half its height in the cold, and 0.59 eV at 300 K. The two states' parabolas cross 0.42 eV up, which is the classical barrier to capture without light. Any error in HSE06's gap passes into these energies. Stiff modes rule the phonons' mean energy, so the Huang–Rhys factor is a lower bound. This isn't the light of a transition within Au's own d or f shells, which wasn't calculated. The hole is taken from its band's edge, though by this method it first traps itself in this crystal, by 0.67 eV, which would lower the zero-phonon line by as much. In our tests in GaN, this method's emission peaks were 0.15 to 0.9 eV too low.", "At a charge of +2 at least one starting structure didn't settle, or rearranged the whole cell, and is left out. Where Au has a partly filled d or f shell, its levels are less sure, since r²SCAN misplaces such a shell. The spin isn't settled, since in the first supercell, with two unpaired electrons the charge of 0 lies only about 0.07 eV higher than with none.", "The levels on the other site are only for information, and are from r²SCAN's energies in the first supercell, counted from HSE06's valence-band top. On Ga1 it costs 0.79 eV more in mid-gap, and has (+2/+1) at 0.74 eV; (+1/0) at 1.54 eV; (0/−1) at 2.97 eV; (−1/−2) at 3.23 eV, though that isn't settled. On Ga1 the levels aren't settled, since not every starting structure settled in the search for a distortion that traps a hole there. So a lower state on another site may have been missed.", "O₂ is taken as no richer than at 1000 K and 1 bar, and all else is at 0 K. With the Fermi level less than 0.23 eV above the valence-band top its energy is below zero, so it would form until it had pushed the Fermi level back.", "Each charge's spin was chosen at a k-point that splits degenerate levels, and in PBEsol unless another came close there, so a higher one may be the true one. An electron that might trap itself beside it wasn't sought. Only the nearest neighbours are listed, so longer bonds may be left out. An element's sites are numbered in the order in which the structure lists them. HSE06 often makes so wide a gap too narrow, by a few tenths of an eV or, in the widest, by over 2 eV, so levels may lie further from one edge or both than is given, and one just inside the true gap may be missed. The edges' error also passes into the formation energies of charged states, and of those with a shallow or localised carrier.", "The functionals r²SCAN and HSE06 agree that this defect can turn positive (a donor level) or negative (an acceptor level), and that it is stable at a charge of +2, +1, 0, −1 and −2. A level counts here however deep it is, and needn't dope the crystal. Of the levels that can be compared, (+1/0) differs most: r²SCAN and HSE06 put it 54% and 48% of the way up their gaps, and differ by 6% of the gap. These results aren't independent: the hybrid starts from r²SCAN's structures and spins and tries no other charge, and r²SCAN takes HSE06's band edges. The defect wasn't calculated in DD-RSH-CAM.", "Across a series of dopants on Ga's site in this crystal, r²SCAN and HSE06 agree on the trend of the levels that both give as values. Among 8 dopants, 25 pairs of those levels have the same charges and lie at least 5% of the gap apart in some functional, and both put 25 of these pairs in the same order. That leaves out any level that one of them doesn't settle, on which they may agree less. On whether a dopant can turn positive, negative, both or neither anywhere in the gap, they agree for 9 of the 10 whose stable charges both give. DD-RSH-CAM has too few of those levels to be compared."]}, "run_times": {"this_property": ["Our DFT code, r²SCAN single point (10 atoms, 96 k-points): 14 s on 4 vCPUs (Intel Xeon).", "Our DFT code, HSE06 single point with band energies (10 atoms, 72 k-points, bands at 5 k-points): 32 s on 16 vCPUs (Intel Xeon).", "Our DFT code, r²SCAN single point with band energies (10 atoms, 200 k-points, bands at 4 k-points): 5 s on 4 vCPUs (Intel Xeon).", "Our DFT code, r²SCAN DFPT Γ-point phonons, permittivity and Born charges with their ground state (10 atoms, 96 k-points, further k-points of its own for the field's response): 20 s on 16 vCPUs (Intel Xeon).", "pydefect, finite-size charge corrections, 73 runs: 2 to 4 s each on 4 vCPUs, summing to 3.4 min.", "Its runs, timed or not, include those on the perfect crystal, and any on an element, but not those behind its hull of competing phases."]}}